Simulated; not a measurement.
{"formula": "CsNaAc2O4", "space_group": "Cmcm", "property": "electric field gradients and quadrupole couplings", "method": {"name": "r²SCAN", "program": "dft", "known_error": "In our tests on 74 crystals, 83 quadrupole couplings of various elements lay typically 10% from the measured ones, and within 25% four times in five, though small ones can be far off."}, "notes": ["The gradients are for atoms at rest. Vzz is the tensor's principal value of largest size. A coupling is the size of eQVzz/h, for the isotope's tabulated quadrupole moment Q (Stone, IAEA, INDC(NDS)-0833, 2021). A site's number counts its element's sites in the structure's order.", "We haven't compared a gradient at Ac with measurement, so the known error doesn't cover it.", "The values leave out spin–orbit coupling.", "The remaining notes are on the crystal's structure and ground state.", "The gap in r²SCAN is typically 20 to 30% too narrow, by our tests.", "With spin–orbit coupling a gap in r²SCAN is usually too narrow, so it needn't be nearer the real one than the gap without."], "caution": "Some of these results are doubtful; see the notes after them.", "values": {"sites": {"Cs": {"Vzz_1e21_V_per_m2": 6.12, "asymmetry": 0.37, "isotope": "133Cs", "quadrupole_coupling_size_MHz": 0.508, "highest_NQR_line_MHz": 0.107}, "Na": {"Vzz_1e21_V_per_m2": 1.83, "asymmetry": 0.63, "Vzz_axis": "along b", "isotope": "23Na", "quadrupole_coupling_size_MHz": 4.6, "highest_NQR_line_MHz": 2.45}, "Ac": {"Vzz_1e21_V_per_m2": 22.8, "asymmetry": 0.47}, "O1": {"Vzz_1e21_V_per_m2": 2.36, "asymmetry": 0.75, "isotope": "17O", "quadrupole_coupling_size_MHz": 1.46, "highest_NQR_line_MHz": 0.402}, "O2": {"Vzz_1e21_V_per_m2": -1.9, "asymmetry": 0.95, "isotope": "17O", "quadrupole_coupling_size_MHz": 1.18, "highest_NQR_line_MHz": 0.314}, "O3": {"Vzz_1e21_V_per_m2": 1.81, "asymmetry": 0.69, "isotope": "17O", "quadrupole_coupling_size_MHz": 1.12, "highest_NQR_line_MHz": 0.312}}}, "structure": {"cell": {"a": 3.916, "b": 12.884, "c": 13.022}, "sites": [["Cs", "4c", 0, 0.0895, 0.25], ["Na", "4c", 0, 0.8097, 0.25], ["Ac", "8f", 0, 0.3676, 0.0569], ["O", "4a", 0, 0, 0], ["O", "4c", 0, 0.3994, 0.25], ["O", "8f", 0, 0.2484, 0.5903]], "relaxed_in": "r²SCAN", "starting_structure": "a calculated one from the Alexandria database"}, "ground_state": {"method": "r²SCAN", "program": "dft", "energy_above_hull_meV_per_atom": 37, "magnetic_order": "none"}, "notes_on_the_results": {"notes": ["Where the asymmetry is near 1, Vzz's sign and axis say little."]}, "run_times": {"this_property": ["r²SCAN single point with electric field gradients (16 atoms, 180 k-points): 48 s on 4 vCPUs (Intel Xeon)."]}}